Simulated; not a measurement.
{"formula": "La5Rh2Pd2", "space_group": "Cmce", "property": "optical response and colour of a metal", "method": {"name": "r²SCAN", "program": "dft", "known_error": "In our tests on 21 metals, its reflectance near 633 nm missed the measured one by 4 percentage points in the median, but by 19 to 28 in copper, TiN and AuAl₂, and in an earlier test by 38 in VN."}, "notes": ["The spectrum is that of independent particles, without local fields or spin–orbit coupling. The free electrons' damping isn't calculated, but taken as 0.1 eV. The transitions between bands are smeared by 0.1 eV, and their lifetimes, which would smooth peaks and dips, are left out.", "A reflectance is a flat surface's at normal incidence, and the colour is that of its mirror reflection in daylight. They and ε are means over polarisations. The film is free-standing and has that mean ε, and the sunlight is AM1.5G. The sphere is far smaller than the wavelength, and a value for a range is a mean over photon energy.", "r²SCAN misplaces the f levels of La, so the transitions from or to them are unreliable.", "The lowest plasmon is taken as the first energy at which ε₁ rises through zero with an ε₂ under 2, or under 5 if that zero is sharp. The strongest peak of energy loss can lie far higher. Over 8 eV ε₁ often grazes zero, so the plasmon can be many eV wide, and another zero could have counted. Its energy hasn't been tested against measurement."], "structure": {"cell": {"a": 15.138, "b": 7.909, "c": 7.812}, "sites": [["La", "4a", 0, 0, 0], ["La", "16g", 0.1334, 0.1739, 0.3328], ["Rh", "8f", 0, 0.1343, 0.6326], ["Pd", "8d", 0.2081, 0, 0]], "relaxed_in": "r²SCAN", "starting_structure": "a calculated one from the Alexandria database"}, "values": {"unscreened_plasma_energy_of_free_electrons_eV": 2.31, "least_unscreened_plasma_energy_over_polarisations_eV": 1.83, "polarisation_of_plasmon_and_onset": "along c", "lowest_plasmon_eV": 10.63, "interband_onset_eV": null, "reflectance_percent": {"450 nm": 51, "550 nm": 53, "633 nm": 54, "650 nm": 55}, "permittivity_at_633_nm": {"ε1": -1.7, "ε2": 18}, "interband_ε2": {"0.5 eV": 83, "0.75 eV": 63, "1 eV": 45, "1.25 eV": 35, "1.5 eV": 28, "2 eV": 18, "3 eV": 13, "5 eV": 7.2}, "plasmonic_quality_−ε1/ε2_at_633_nm": 0.1, "colour_CIELAB": {"L*": 78, "a*": 1, "b*": 2, "C*": 2}, "sunlight_absorbed_by_an_opaque_piece_percent": 40, "daylight_through_a_10_nm_film_percent": 25, "width_of_hyperbolic_range_eV": 0.0, "absorption_of_a_small_sphere_in_water_um2_per_um3": {"400 to 700 nm": 16, "700 to 1350 nm": 4.8}, "mean_interband_ε2_from_800_to_2500_nm": 48}, "ground_state": {"method": "r²SCAN", "program": "dft", "energy_above_hull_meV_per_atom": 39, "magnetic_order": "none"}, "notes_on_the_results": {"notes": ["The free electrons' plasma energy is 2.31 eV (1.8 along a, 2.4 along b and 2.6 along c). The plasmon is given for light polarised along c, where the crystal conducts best. That polarisation's ε₁ first rises through zero at 0.33 eV, but with an ε₂ of 129 that is too damped to count as a plasmon. The lowest zero that is sharp, or has little loss, is the plasmon at 10.63 eV.", "For light polarised along c, the ε₂ of the transitions between bands is already over 1 at 0.3 eV, the lowest energy that is looked at, so no onset is given. A clear window, in which it stays under 1 just above the plasmon, is looked for only where the plasmon lies under 5 eV.", "At 633 nm, by axis, ε is −3.7 + 17i along a, −1.9 + 19i along b and 0.49 + 18i along c. Depending on the polarisation, it reflects 56% along a, 55% along b and 51% along c, a contrast of 4 points by the unrounded values.", "The absorption of a small sphere of it in water has no strong, clear peak between 0.5 and 5 eV, but rises to 75 μm² per μm³ by 5 eV. The sphere's plasmon needs ε₁ near −3.5 and a small ε₂.", "From 2.34 eV to 3.28 eV, ε₁ is negative for one polarisation and positive for another, and that is the widest of several such stretches. But to count as hyperbolic it has to be larger in size than ε₂ in both, and no such range is 0.05 eV wide. Within that stretch it comes nearest at 3.04 eV, where ε is 1.7 + 14i along a, −1.8 + 13i along b and −3.7 + 12i along c."]}, "run_times": {"this_property": ["r²SCAN single point with independent-particle optics (18 atoms, 128 k-points, 64-point k-mesh for the optics, 417 bands, k·p interpolation between the k-points): 2.5 min on 16 vCPUs (Intel Xeon)."]}}